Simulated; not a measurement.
{"formula": "Y2ScAgC", "space_group": "P4/mmm", "property": "electric field gradients and quadrupole couplings", "method": {"name": "r²SCAN", "program": "dft", "known_error": "In our tests on 74 crystals, none a known magnet or with a U, 83 quadrupole couplings lay typically 10% from the measured ones, but small ones can be far off, and in four salts with nearly degenerate d orbitals Fe's Mössbauer splittings were mostly 1.6 to 3 times too large."}, "notes": ["The gradients are for atoms at rest. Vzz is the tensor's principal value of largest size. A coupling is the size of eQVzz/h, for the isotope's tabulated quadrupole moment Q (Stone, IAEA, INDC(NDS)-0833, 2021).", "The gradients are those of the magnetic state, whose order, uneven filling of the orbitals or slight distortion can give a site a gradient or an asymmetry that the structure's symmetry forbids. Where it makes a site's atoms differ, the largest is given. An NQR line leaves out the hyperfine field of that order, which would split it."], "caution": "Some of these results are doubtful; see the notes after them.", "structure": {"cell": {"a": 4.948, "c": 4.434}, "sites": [["Y", "2e", 0, 0.5, 0.5], ["Sc", "1a", 0, 0, 0], ["Ag", "1c", 0.5, 0.5, 0], ["C", "1b", 0, 0, 0.5]], "relaxed_in": "r²SCAN", "starting_structure": "a calculated one from the Alexandria database"}, "values": {"sites": {"Y": {"Vzz_1e21_V_per_m2": -21.0, "asymmetry": 0.1}, "Sc": {"Vzz_1e21_V_per_m2": -14.6, "asymmetry": 0.0, "Vzz_axis": "along c (towards a neighbouring C)", "isotope": "45Sc", "quadrupole_coupling_size_MHz": 77.8, "highest_NQR_line_MHz": 16.7}, "Ag": {"Vzz_1e21_V_per_m2": 8.14, "asymmetry": 0.0}, "C": {"Vzz_1e21_V_per_m2": -0.85, "asymmetry": 0.0}}}, "ground_state": {"method": "r²SCAN", "program": "dft", "energy_above_hull_meV_per_atom": 62, "magnetic_order": "ferromagnetic", "kind_of_order_is_decided_in_this_method": false}, "notes_on_the_results": {"notes": ["At Y, Ag and C, a coarser mesh of k-points may change the gradient by up to a quarter, or by 0.04 × 10²¹ V/m² where it is small.", "The remaining notes are on the crystal's structure and ground state.", "The magnetic order is undecided, since no order with opposed spins was tried. DFT often gives a metal weak moments that the real one lacks, so this one's may not be real."]}, "run_times": {"this_property": ["r²SCAN single point with electric field gradients (5 atoms, 3,718 k-points, spin-polarised): 33 s on 16 vCPUs (AMD EPYC).", "r²SCAN single point with electric field gradients (5 atoms, 1,620 k-points, spin-polarised): 59 s on 4 vCPUs (AMD EPYC).", "Together these used 13 vCPU-minutes."]}}